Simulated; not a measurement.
{"material": "CuZn(110) on Si₂N₂O(010) (sinoite structure)", "family": "metal films on covalent crystals", "design": {"metal": "CuZn(110)", "substrate": "Si2N2O(010)"}, "interface": "CuZn(110) on Si₂N₂O(010) (sinoite structure)", "metal_structure": "caesium chloride", "model": "A clean film on a clean face, at 0 K. It is strained to a common cell with at least six of its atoms to a layer, and never to a smaller one or a multiple of that, even where the two lattices match, so it usually meets the face at many different sites. The work of adhesion is the work to part them, or twice the metal's surface energy if that is less. The contact angle follows from it by the Young–Dupré equation.", "method": "r²SCAN+rVV10 with PAW at 450 eV, in the DFT code. The learned potential PET-MAD searched for the face's reconstruction and the film's placing, and DFT relaxed the lowest that it found, with the ceramic's lower half held and the film's outer layers rigid. There is no dipole correction. Each material's crystal and surface energy, and an insulator's band edges, were calculated once beforehand, and aren't among this design's timed runs.", "check_against_measurements": {"summary": "This method failed its check. The work of adhesion was compared with published wetting, mostly read at second hand. Nearly all is of liquid drops, whose works were divided by 0.78, the median ratio of the liquids' measured tensions to the calculated surface energies. On 27 pairs, changes were 0.65 J/m² off, where 0.45 was allowed and predicting none gives 0.61, and the values were 0.7 J/m² too high on average, perhaps because the measured faces were oxidised. Changes of metal on one crystal were 0.44 off, against 0.70, and changes of crystal 0.92, against 0.36. The angle was not scored, and the height and the barrier are unchecked. Only six of the listed crystals were compared, and no film of Sb, Bi or a compound.", "properties": {}}, "warnings": ["The film is perfectly ordered, and none of its elements is let gather at a face. Its contact angle is only formal."], "work_of_adhesion_J_per_m2": 1.81, "work_to_part_J_per_m2": 1.81, "work_to_part_before_sides_relax_J_per_m2": 3.29, "work_to_part_by_PET_MAD_J_per_m2": 1.48, "given_back_as_sides_relax_J_per_m2": {"film": 0.15, "ceramic": 1.33}, "contact_angle_degrees": 83, "metal_surface_energy_J_per_m2": 1.61, "ceramic_surface_energy_mean_of_both_faces_J_per_m2": 2.42, "first_layer_above_highest_ceramic_atom_angstrom": 1.67, "first_layer_to_nearest_ceramic_atom": {"Cu–N": {"least_angstrom": 2.07, "mean_angstrom": 2.58, "film_atoms": 7, "film_atoms_near_the_least": 4, "near_means_within_angstrom": 0.35}, "Cu–Si": {"least_angstrom": 2.35, "mean_angstrom": 2.79, "film_atoms": 7, "film_atoms_near_the_least": 4, "near_means_within_angstrom": 0.35}, "Cu–O": {"least_angstrom": 2.95, "mean_angstrom": 3.3, "film_atoms": 7, "film_atoms_near_the_least": 3, "near_means_within_angstrom": 0.35}, "Zn–N": {"least_angstrom": 2.01, "mean_angstrom": 2.55, "film_atoms": 7, "film_atoms_near_the_least": 4, "near_means_within_angstrom": 0.35}, "Zn–Si": {"least_angstrom": 2.52, "mean_angstrom": 2.86, "film_atoms": 7, "film_atoms_near_the_least": 4, "near_means_within_angstrom": 0.35}, "Zn–O": {"least_angstrom": 2.79, "mean_angstrom": 3.3, "film_atoms": 7, "film_atoms_near_the_least": 3, "near_means_within_angstrom": 0.35}}, "in_the_top_angstrom_of_a_cell_of_the_bare_face": "2 N, 2 O and 2 Si", "area_angstrom2": 85.9, "film_principal_strains": [0.0665, -0.0365], "angle_as_laid_between_film_shortest_in_plane_bond_and_face_shortest_repeat_degrees": 31.4, "k_mesh": [3, 3, 1], "electron_barrier_with_HSE06_edges_eV": 4.03, "ceramic_HSE06_gap_on_its_mesh_eV": 6.68, "barrier_range_over_the_middle_atoms_eV": 0.26, "barrier_definition": "The bulk's HSE06 conduction edge, lined up on the electrostatic potential at the slab's middle atoms, less the slab's r²SCAN+rVV10 Fermi level. The range is the span of those atoms' line-ups. That span is between single sites of a thin, relaxed slab, and isn't the mean's error. In 173 test designs the innermost atoms alone moved the mean by at most about 0.25 eV.", "bulk_HSE06_and_r2SCAN_edges_seconds_on_16_CPUs": 11, "crystals": ["Si₂N₂O is indexed in Cmc21, with a = 8.867 Å, b = 5.481 Å, c = 4.845 Å, as DFT relaxed it. It started from the Crystallography Open Database's entry 2000185, which PET-MAD relaxed first.", "CuZn is indexed in Pm-3m, with a = 2.906 Å, as DFT relaxed it. It started from the Crystallography Open Database's entry 9008814, which PET-MAD relaxed first."], "structure_relaxed_by_PET_MAD": {"cell_angstrom": [[-8.867, 0.0, 0.0], [0.0, -9.69, 0.0], [0.0, 0.0, 25.781]], "elements": ["N", "N", "N", "N", "Si", "Si", "Si", "Si", "O", "O", "O", "O", "Si", "Si", "Si", "Si", "N", "N", "N", "N", "N", "N", "N", "N", "Si", "Si", "Si", "Si", "O", "O", "O", "O", "Si", "Si", "Si", "Si", "N", "N", "N", "N", "N", "N", "N", "N", "Si", "Si", "Si", "Si", "O", "O", "O", "O", "Si", "Si", "Si", "Si", "N", "N", "N", "N", "Zn", "Zn", "Zn", "Zn", "Zn", "Zn", "Zn", "Cu", "Cu", "Cu", "Cu", "Cu", "Cu", "Cu", "Zn", "Zn", "Zn", "Zn", "Zn", "Zn", "Zn", "Cu", "Cu", "Cu", "Cu", "Cu", "Cu", "Cu", "Zn", "Zn", "Zn", "Zn", "Zn", "Zn", "Zn", "Cu", "Cu", "Cu", "Cu", "Cu", "Cu", "Cu", "Zn", "Zn", "Zn", "Zn", "Zn", "Zn", "Zn", "Cu", "Cu", "Cu", "Cu", "Cu", "Cu", "Cu"], "positions_angstrom": [[-6.323, -0.723, 5.5], [-6.323, -5.568, 5.5], [-2.544, -0.723, 5.5], [-2.544, -5.568, 5.5], [-5.902, -2.215, 5.893], [-5.902, -7.06, 5.893], [-2.966, -2.215, 5.892], [-2.966, -7.06, 5.892], [-4.434, -2.824, 5.568], [-4.434, -7.669, 5.568], [-0.0, -0.122, 6.425], [-0.0, -4.967, 6.425], [-7.265, -4.863, 6.689], [-7.265, -0.018, 6.689], [-1.602, -4.863, 6.689], [-1.602, -0.018, 6.689], [-6.849, -3.183, 6.904], [-6.849, -8.028, 6.904], [-2.018, -3.183, 6.904], [-2.018, -8.028, 6.904], [-1.917, -0.745, 8.267], [-1.917, -5.59, 8.267], [-6.95, -0.745, 8.267], [-6.95, -5.59, 8.267], [-1.562, -2.421, 8.415], [-1.562, -7.266, 8.415], [-7.304, -2.42, 8.415], [-7.304, -7.265, 8.415], [0.0, -2.687, 8.77], [0.0, -7.532, 8.77], [-4.439, -0.239, 9.147], [-4.43, -5.113, 9.196], [-2.848, -4.863, 9.516], [-2.865, -9.691, 9.488], [-6.01, -4.853, 9.511], [-6.013, -9.687, 9.503], [-2.499, -3.184, 9.643], [-2.502, -8.017, 9.645], [-6.369, -3.174, 9.649], [-6.384, -8.014, 9.661], [-6.342, -0.748, 11.024], [-6.37, -5.595, 11.042], [-2.497, -0.776, 10.997], [-2.465, -5.606, 11.046], [-6.02, -2.418, 11.166], [-6.027, -7.26, 11.18], [-2.869, -2.445, 11.156], [-2.861, -7.272, 11.168], [-4.444, -2.668, 11.468], [-4.442, -7.499, 11.47], [0.044, -0.081, 11.711], [0.031, -4.68, 11.249], [-7.442, -4.761, 12.121], [-7.273, -9.673, 12.268], [-1.361, -4.757, 12.112], [-1.517, -9.675, 12.171], [-6.847, -3.179, 12.468], [-6.793, -8.038, 12.507], [-2.047, -3.205, 12.459], [-2.024, -8.063, 12.424], [-10.489, -6.793, 13.929], [-6.5, -5.606, 14.339], [-11.921, -4.0, 14.097], [-9.04, -9.812, 14.453], [-5.324, -8.307, 13.97], [-8.136, -12.305, 13.951], [-13.097, -10.958, 14.213], [-12.941, -6.173, 14.452], [-8.911, -5.068, 14.18], [-5.566, -3.362, 14.13], [-11.607, -9.023, 14.228], [-7.978, -7.519, 14.117], [-10.66, -11.491, 13.918], [-6.636, -10.428, 14.416], [-12.167, -7.619, 16.247], [-8.335, -6.194, 16.274], [-13.666, -4.694, 16.211], [-10.956, -10.322, 16.234], [-7.295, -8.894, 16.243], [-9.807, -3.38, 16.0], [-5.819, -11.774, 16.284], [-10.994, -5.491, 16.098], [-7.369, -3.971, 16.113], [-12.198, -12.413, 16.184], [-9.749, -8.113, 16.058], [-5.773, -6.991, 16.218], [-8.318, -11.167, 16.294], [-13.656, -9.532, 16.138], [-10.319, -6.872, 18.226], [-6.519, -5.488, 18.226], [-11.586, -4.104, 18.226], [-9.052, -9.641, 18.226], [-5.252, -8.257, 18.226], [-7.785, -12.41, 18.226], [-12.852, -11.025, 18.226], [-12.852, -6.18, 18.226], [-9.052, -4.796, 18.226], [-5.252, -3.412, 18.226], [-11.586, -8.949, 18.226], [-7.785, -7.565, 18.226], [-10.319, -11.717, 18.226], [-6.519, -10.333, 18.226], [-12.219, -7.565, 20.281], [-8.419, -6.18, 20.281], [-13.486, -4.796, 20.281], [-10.952, -10.333, 20.281], [-7.152, -8.949, 20.281], [-9.685, -3.412, 20.281], [-5.885, -11.717, 20.281], [-10.952, -5.488, 20.281], [-7.152, -4.104, 20.281], [-12.219, -12.41, 20.281], [-9.686, -8.257, 20.281], [-5.885, -6.872, 20.281], [-8.419, -11.025, 20.281], [-13.486, -9.641, 20.281]]}, "structure_relaxed_by_DFT": {"cell_angstrom": [[-8.867, 0.0, 0.0], [0.0, -9.69, 0.0], [0.0, 0.0, 25.781]], "elements": ["N", "N", "N", "N", "Si", "Si", "Si", "Si", "O", "O", "O", "O", "Si", "Si", "Si", "Si", "N", "N", "N", "N", "N", "N", "N", "N", "Si", "Si", "Si", "Si", "O", "O", "O", "O", "Si", "Si", "Si", "Si", "N", "N", "N", "N", "N", "N", "N", "N", "Si", "Si", "Si", "Si", "O", "O", "O", "O", "Si", "Si", "Si", "Si", "N", "N", "N", "N", "Zn", "Zn", "Zn", "Zn", "Zn", "Zn", "Zn", "Cu", "Cu", "Cu", "Cu", "Cu", "Cu", "Cu", "Zn", "Zn", "Zn", "Zn", "Zn", "Zn", "Zn", "Cu", "Cu", "Cu", "Cu", "Cu", "Cu", "Cu", "Zn", "Zn", "Zn", "Zn", "Zn", "Zn", "Zn", "Cu", "Cu", "Cu", "Cu", "Cu", "Cu", "Cu", "Zn", "Zn", "Zn", "Zn", "Zn", "Zn", "Zn", "Cu", "Cu", "Cu", "Cu", "Cu", "Cu", "Cu"], "positions_angstrom": [[-6.323, -0.723, 5.5], [-6.323, -5.568, 5.5], [-2.544, -0.723, 5.5], [-2.544, -5.568, 5.5], [-5.902, -2.215, 5.893], [-5.902, -7.06, 5.893], [-2.966, -2.215, 5.892], [-2.966, -7.06, 5.892], [-4.434, -2.824, 5.568], [-4.434, -7.669, 5.568], [-0.0, -0.122, 6.425], [-0.0, -4.967, 6.425], [-7.265, -4.863, 6.689], [-7.265, -0.018, 6.689], [-1.602, -4.863, 6.689], [-1.602, -0.018, 6.689], [-6.849, -3.183, 6.904], [-6.849, -8.028, 6.904], [-2.018, -3.183, 6.904], [-2.018, -8.028, 6.904], [-1.917, -0.745, 8.267], [-1.917, -5.59, 8.267], [-6.95, -0.745, 8.267], [-6.95, -5.59, 8.267], [-1.562, -2.421, 8.415], [-1.562, -7.266, 8.415], [-7.304, -2.42, 8.415], [-7.304, -7.265, 8.415], [0.0, -2.687, 8.77], [0.0, -7.532, 8.77], [-4.435, -0.249, 9.133], [-4.428, -5.121, 9.175], [-2.851, -4.868, 9.51], [-2.864, -9.698, 9.488], [-6.005, -4.854, 9.499], [-6.007, -9.69, 9.494], [-2.5, -3.188, 9.641], [-2.502, -8.023, 9.643], [-6.365, -3.175, 9.645], [-6.375, -8.016, 9.654], [-6.332, -0.749, 11.015], [-6.359, -5.595, 11.028], [-2.5, -0.78, 11.0], [-2.47, -5.615, 11.039], [-6.016, -2.415, 11.159], [-6.023, -7.258, 11.169], [-2.874, -2.448, 11.151], [-2.864, -7.281, 11.163], [-4.446, -2.684, 11.474], [-4.443, -7.509, 11.475], [0.048, -0.023, 11.596], [0.036, -4.671, 11.241], [-7.432, -4.768, 12.117], [-7.294, -9.672, 12.241], [-1.358, -4.772, 12.109], [-1.489, -9.69, 12.169], [-6.854, -3.171, 12.455], [-6.809, -8.03, 12.487], [-2.066, -3.222, 12.456], [-2.043, -8.079, 12.433], [-10.467, -6.785, 13.911], [-6.504, -5.57, 14.322], [-11.976, -3.934, 14.065], [-9.031, -9.765, 14.415], [-5.392, -8.251, 13.992], [-8.134, -12.286, 13.938], [-13.09, -10.962, 14.257], [-12.95, -6.157, 14.431], [-8.904, -5.034, 14.168], [-5.617, -3.302, 14.121], [-11.725, -8.941, 14.195], [-7.968, -7.506, 14.116], [-10.634, -11.46, 13.903], [-6.64, -10.412, 14.378], [-12.169, -7.573, 16.222], [-8.348, -6.177, 16.248], [-13.665, -4.647, 16.157], [-10.972, -10.279, 16.187], [-7.298, -8.864, 16.207], [-9.787, -3.351, 15.957], [-5.821, -11.739, 16.253], [-11.011, -5.437, 16.056], [-7.363, -3.947, 16.09], [-12.161, -12.392, 16.165], [-9.768, -8.096, 16.026], [-5.801, -6.944, 16.191], [-8.332, -11.122, 16.266], [-13.66, -9.486, 16.105], [-10.328, -6.842, 18.171], [-6.528, -5.457, 18.171], [-11.595, -4.073, 18.171], [-9.061, -9.61, 18.171], [-5.261, -8.226, 18.171], [-7.794, -12.379, 18.171], [-12.861, -10.994, 18.171], [-12.861, -6.15, 18.171], [-9.061, -4.765, 18.171], [-5.261, -3.381, 18.171], [-11.595, -8.918, 18.171], [-7.794, -7.534, 18.171], [-10.328, -11.687, 18.171], [-6.528, -10.302, 18.171], [-12.228, -7.534, 20.226], [-8.428, -6.15, 20.226], [-13.495, -4.765, 20.226], [-10.961, -10.302, 20.226], [-7.161, -8.918, 20.226], [-9.694, -3.381, 20.226], [-5.894, -11.687, 20.226], [-10.961, -5.457, 20.226], [-7.161, -4.073, 20.226], [-12.228, -12.379, 20.226], [-9.695, -8.226, 20.226], [-5.894, -6.842, 20.226], [-8.428, -10.994, 20.226], [-13.495, -9.61, 20.226]]}, "run_times": ["search of a film's placings with PET-MAD (116 atoms): 156 s on 16 vCPUs (AMD EPYC).", "r²SCAN+rVV10 relaxation of a slab, 5 runs (56 to 116 atoms): 51 to 498 s each on 16 vCPUs (Intel Xeon).", "r²SCAN+rVV10 levels of a slab (116 atoms): 126 s on 16 vCPUs (Intel Xeon)."]}